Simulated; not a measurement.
{"formula": "Sc2Ni3Ru", "space_group": "P6_3/mmc", "property": "magnetic ground state among collinear orders", "method": {"name": "r²SCAN", "program": "dft", "known_error": "On metals of V to Ni other than oxides and halides in our tests, it told rightly whether a magnet has a net moment or is an antiferromagnet in 82 of 96, made strong magnets' net moments 14% too large on average, and gave moments to 13 of 22 that have no magnetic order. Its competing phases and elements may have used any of our builds. Put on one zero, their energies agreed within 0.13 meV per atom in nine of ten, but about one magnetic run in fifty ended in another state."}, "notes": ["The moments are spins alone, and a site's is that within a sphere whose radius is about 0.4 of its atom's shortest bond.", "Moments that are too large can reverse the polarisation's sign, as they do in iron.", "In our tests r²SCAN made most magnetic metals' net moments too large, a few by over half. A weak moment can be several times too large, and even a large one may not be real."], "caution": "Some of these results are doubtful; see the notes after them.", "values": {"magnetic_order": "ferromagnetic", "kind_of_order_is_decided_in_this_method": false, "net_moment_μB_per_formula_unit": 0.46, "magnetisation_T": 0.064, "site_moments_μB": {"Ni": 0.16, "Ru": 0.11}, "spin_polarisation_at_fermi_level_percent": -20, "list_of_orders": [{"order": "parallel spins", "energy_meV_per_magnetic_atom": 0}, {"order": "no moments", "energy_meV_per_magnetic_atom": 0.1}]}, "structure": {"cell": {"a": 4.837, "c": 8.34}, "sites": [["Sc", "4f", "1/3", "2/3", 0.0674], ["Ni", "6h", 0.8312, 0.6624, 0.25], ["Ru", "2a", 0, 0, 0]], "relaxed_in": "r²SCAN", "starting_structure": "a calculated one from the Alexandria database"}, "ground_state": {"method": "r²SCAN", "program": "dft", "energy_above_hull_meV_per_atom": 5}, "notes_on_the_results": {"notes": ["By their coarse meshes of k-points, the list's energies can be several meV off.", "The polarisation is averaged over about 0.1 eV, and is negative since it favours the minority spin.", "The magnetic order is undecided, since the lowest states are too close to rank with confidence. One of them has no moments, and the values are for another. DFT often gives a metal weak moments that the real one lacks, so this one's may not be real.", "This is the lowest state found from 12 collinear starts. The list's distances and energies, per Ni or Ru atom, are from rougher runs with fewer k-points, on the structure relaxed from parallel spins. With the two compared states relaxed and with the full k-points, the best other state lies 0.1 meV per Ni or Ru atom higher."]}}